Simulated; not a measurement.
{"formula": "K2NiPt3O6", "space_group": "R-3m", "property": "magnetic ordering temperature, exchange couplings and magnons", "method": {"name": "r²SCAN linear response, with a classical Monte Carlo", "program": "The DFT code and UppASD 6.0.2"}, "notes": ["These values belong to the calculated collinear order, which may well not be the real one, and another order would have others.", "The spins are turned slightly, with all the electrons free to relax, and the energy is mapped on E = −Σ J e·e over pairs of unit vectors, so a positive J favours parallel spins.", "The response leaves out the U with which the crystal was relaxed.", "The Curie–Weiss temperature is much rougher than an ordering temperature, and can have the wrong sign where couplings compete.", "A coupling's neighbours are the number of such pairs that an atom of its first site has, on average.", "The values leave out spin–orbit coupling.", "The remaining notes are on the crystal's structure and ground state.", "The magnetic orders were compared without spin–orbit coupling, which is strong on Pt, and can change which is lowest.", "r²SCAN+U can choose the wrong magnetic order, or give one to a crystal that really has none."], "caution": "Some of these results are doubtful; see the notes after them.", "structure": {"cell": {"a": 6.081, "c": 18.496}, "sites": [["K", "6c", 0, 0, 0.1661], ["Ni", "3a", 0, 0, 0], ["Pt", "9e", 0.5, 0, 0], ["O", "18h", 0.1614, 0.8386, 0.7218]], "relaxed_in": "r²SCAN+U (U = 2.4 eV on Ni)", "starting_structure": "a calculated one, made by putting other elements into a structure from the Materials Project or the Crystallography Open Database and relaxing it with the learned potential PET-OMat"}, "values": {"curie_temperature_K": 246, "mean_field_temperature_K": 479, "curie_weiss_temperature_K": 172, "model_keeps_the_order": true, "magnon_bandwidth_meV": 628, "spin_wave_stiffness_meV_Å2": 140, "exchange_stiffness_pJ_per_m": 1.1, "mean_spins_with_what_they_induce_μB": {"Ni": 2.12, "Pt": 0.61}, "chief_couplings": [{"pair": "Ni–Pt", "distance_Å": 3.04, "neighbours": 6, "J_meV": 6.4}, {"pair": "Ni–Pt", "distance_Å": 5.27, "neighbours": 6, "J_meV": 0.6}, {"pair": "Pt–Pt", "distance_Å": 3.04, "neighbours": 4, "J_meV": 25.3}, {"pair": "Pt–Pt", "distance_Å": 6.08, "neighbours": 4, "J_meV": 3.7}, {"pair": "Pt–Pt", "distance_Å": 6.08, "neighbours": 2, "J_meV": 0.6}, {"pair": "Pt–Pt", "distance_Å": 7.09, "neighbours": 6, "J_meV": 0.01}]}, "ground_state": {"method": "r²SCAN+U", "program": "dft", "energy_above_hull_meV_per_atom": 54, "magnetic_order": "ferromagnetic", "kind_of_order_is_decided_in_this_method": false}, "notes_on_the_results": {"notes": ["An oxide or a halide without a gap is often a false metal, whose couplings can be far from the real crystal's.", "In this calculation it has a gap of only 0.06 eV. That is judged on a k-mesh, between whose points so narrow a gap may close. The moment on O (0.14 μB) counts as induced, and not as a spin. Induced moments are by Hirshfeld's partitioning.", "All of one atom's couplings add up to: Ni +42.8, Pt +133 meV. The model fades them out between 7 and 14 Å, and each sum is of the faded ones, though the chief couplings are given whole.", "In the model this order is stable against every small turn, so no spiral, canting or other order lies lower.", "In one direction its order has next to no stiffness, since its layers or chains are hardly coupled or since couplings cancel, and a lone layer or chain of such spins never quite orders. So the Monte Carlo's figure is only an estimate: the temperature at which the order spreads across the finite sample that was simulated, or across one of its layers. Whether and where the real crystal orders would depend on its anisotropy and on quantum fluctuations, which are left out.", "The magnons are from linear spin-wave theory without anisotropy. Their stiffness is the geometric mean of three principal values that run from 5.4 to 710 meV Å².", "The response is on a k-mesh of 448 points, with a smearing of 0.1 eV. The DFT code warned that this smearing is too wide for a gap on that mesh, so the couplings may be far from those at 0 K.", "The remaining notes are on the crystal's structure and ground state.", "The magnetic order is undecided, since the lowest states are too close to rank with confidence.", "The crystal comes out as a metal with its U, which suits insulators: a U favours moments, and an order of charges or orbitals that would open a gap can be missed."]}, "run_times": {"this_property": ["r²SCAN single point (12 atoms, 108 k-points, spin-polarised, light settings): 30 s on 4 vCPUs (Intel Xeon).", "r²SCAN single point with exchange couplings (12 atoms, 448 k-points, spin-polarised): 8.3 min on 8 vCPUs (Intel Xeon).", "UppASD, classical Heisenberg Monte Carlo temperature scan with the model's ground state and spin waves (4 spins and 492 couplings per cell, supercells of some thousands of spins): 4.1 min on 2 vCPUs (Intel Xeon).", "Together these used 77 vCPU-minutes."]}}